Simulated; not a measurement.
{"fragment": "Al(CH3)F", "formula": "AlCH3F", "face": "IrAl(110)", "about": "Part of a network of reactions for the thermal atomic layer deposition of IrAl on itself. The slab was cut from the crystal at rev-vdW-DF2's lattice (a = 3.006 Å), and is 6.5 Å thick, with its lowest 50% of atoms held and Al and Ir outermost. In rev-vdW-DF2 it had the lowest surface energy, by only 1 to 3%, of 8 endings of 5 low-index faces that aren't polar, each in its smallest cell, at chemical potentials midway between those of the film's equilibria with its two neighbouring solids. In rev-vdW-DF2's tests of this slab with Cl, CO and an adatom, a finer k-mesh than the energies' moved an energy of adsorption by up to 0.04 eV (2.2%), a wider cell (where the site was the same) by 0.02 eV (1.0%), and more held layers by 0.08 eV (4.1%), where the percentages are of those energies' mean size.", "method": "Plane-wave PAW DFT. rev-vdW-DF2 made the structures and vibrations, from starts that learned potentials proposed, and r²SCAN+rVV10, optB88-vdW and RPBE are single points on those structures. optB88-vdW is close kin to rev-vdW-DF2, so their agreement shows little, and RPBE has no dispersion, so it binds large fragments too weakly. A star marks what is adsorbed. Each fragment is alone in its cell on a clean face, where a film that grows is crowded and rough. Energies are electronic, with no zero-point energy unless they say so. The slab is Al32Ir32, with its lowest 32 atoms held, in a cell of 1.02 nm² by 25 Å, with a dipole correction. Its k-mesh is 2×2 shifted for structures and 3×3 for energies, which are extrapolated from a Gaussian smearing of 0.2 eV. Each energy had a search for lower electronic states. rev-vdW-DF2's also tested for a magnet, and the other methods have spin only where it found one. Free molecules and solids were relaxed in rev-vdW-DF2 too, in cells and meshes of their own, and each method has one cutoff for them and the slab. Atoms count as bonded within 1.22 times the sum of their covalent radii plus 0.1 Å, and hollows of different stacking aren't told apart. Wavenumbers are with the slab held still, so by the reduced mass the stretch of a bond to one of its atoms is too low, by up to about half where that atom is much the lighter.", "search": "The learned potential PET-MAD relaxed 112 starts, which were made by docking it at random sites. It then tried 64 changes to the lowest. Another learned potential relaxed 144 more starts. DFT relaxed 3 of the proposed structures.", "known_errors": ["Against 9 binding energies of H, O and small molecules on Ru, Rh and Ir, derived from measurements, the mean absolute error was 0.33 eV (29% of the mean size) in rev-vdW-DF2, 0.49 (43%) in r²SCAN+rVV10, 0.33 (29%) in optB88-vdW and 0.29 (25%) in RPBE. In rev-vdW-DF2, all of them were too strong. RPBE's error is mostly that of NH₃ and two alkanes, which it binds too weakly or not at all. In rev-vdW-DF2, 7 differences between them of over 0.2 eV (0.61 on average) were 25% off, and 100% had the right sign. So rev-vdW-DF2 missed our pass mark (0.2 eV and 25%, with differences under 50% off and 85% right in sign). Trends between faces are barely tested. No measured case had a halogen, a precursor or a large ligand, or was on Mo or a compound.", "In all 26 whole reactions that were checked against tabulated enthalpies (of metal halides, carbonyls and RuO₄), all four methods put the way from the gaseous precursor to the film too far uphill, by a mean 1.6 to 1.9 eV a molecule (47% to 57% of the mean size). Their spread doesn't show this error, and how it's shared among the steps is unknown.", "A random 75 early fragments were searched again, about three times as hard and from another seed. In rev-vdW-DF2 that found a state over 0.1 eV lower (3% of a mean formation energy) in 6 of them, by at most 0.8 eV. The larger ones among them had had about 50 to 65 starts on PET-MAD, where later ones have 112."], "first_starts_that_became_something_else_on_PET-MAD": {"AlF* + CH3*": 5}, "formation_energy_eV": {"reaction": "Al(solid) + CH4(g) + HF(g) → Al(CH3)F* + H2(g)", "rev-vdW-DF2": -2.76, "r²SCAN+rVV10": -2.95, "optB88-vdW": -2.98, "RPBE": -2.14, "range": "0.84 eV, 31% of their mean size (0.22 eV without RPBE)", "signs": "agree"}, "in_rev-vdW-DF2": {"bonded": "Al to 2 Al and 2 Ir; F to 1 Al", "bonds_to_the_slab_Å": {"Al1–Ir(s)": [2.56, 2.56], "Al1–Al(s)": [2.73, 3.02], "F6–Al(s)": [1.9]}, "own_bonds_Å": {"Al1–C2": 1.95, "C2–H3": 1.1, "C2–H4": 1.1, "C2–H5": 1.1, "Al1–F6": 1.83}, "bader_charge_e": 0.5, "bader_charges_e": {"Al1": 2.15, "C2": -0.73, "H3": 0.01, "H4": 0.01, "H5": 0.01, "F6": -0.95}, "work_function_eV": {"clean": 5.22, "with_it": 5.13}, "d_band_centre_of_the_bonded_atoms_when_clean_eV": -1.69, "largest_move_of_a_slab_atom_Å": 0.24, "poses_and_their_eV_above_it_on_the_structures_mesh": [["Al to 2 Al and 2 Ir; F to 1 Al", 0.0], ["Al to 2 Al and 2 Ir; C to 1 Ir", 0.57]], "structure_Å": "Al1 0.00 0.00 1.89; C2 -0.71 0.50 3.63; H3 0.04 1.05 4.22; H4 -1.60 1.15 3.54; H5 -1.01 -0.39 4.21; F6 1.49 -1.05 2.09; Al(s) 1.76 -1.24 0.21; Al(s) -1.86 1.31 -0.09; Ir(s) 0.78 1.28 -0.18; Ir(s) -0.95 -1.16 -0.18"}, "run_times": ["a search for a fragment's poses with the learned potential PET-MAD (70 atoms): 284 s on 16 vCPUs (AMD EPYC).", "relaxations with a learned potential, and not DFT (70 atoms): 16 s on one shared H100.", "rev-vdW-DF2 relaxation of a slab, 4 runs (64 to 70 atoms): 18 to 486 s each on 16 vCPUs (AMD EPYC, Intel Xeon).", "rev-vdW-DF2 single point on a slab, with a search for lower electronic states, 3 runs (64 to 70 atoms): 13 to 345 s each on 16 vCPUs (AMD EPYC).", "r²SCAN+rVV10 single point on a slab, with a search for lower electronic states, 2 runs (64 to 70 atoms): 79 to 81 s each on 16 vCPUs (AMD EPYC).", "optB88-vdW single point on a slab, with a search for lower electronic states, 2 runs (64 to 70 atoms): 30 to 40 s each on 16 vCPUs (AMD EPYC).", "RPBE single point on a slab, with a search for lower electronic states, 2 runs (64 to 70 atoms): 19 to 26 s each on 16 vCPUs (AMD EPYC).", "rev-vdW-DF2 force constants of an adsorbate by finite differences in the DFT code (70 atoms): 523 s on 16 vCPUs (Intel Xeon)."]}